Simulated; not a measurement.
{"formula": "NdNiP", "space_group": "P6_3/mmc", "property": "electron–phonon coupling and superconductivity", "method": {"name": "Harmonic phonons and their coupling to the electrons by linear response in r²SCAN, without spin–orbit coupling, and then the isotropic Eliashberg equations, with an assumed μ* of 0.13, the conventional value (arXiv:cond-mat/9604124), which we take at the phonons' root mean square energy", "program": "our DFT code", "known_error": "In our tests on 39 superconductors it gave 0.3 to 5.5 times the measured transition temperature, and typically 1.3 times, on 20 its λ was typically 1.5 times the value inferred from experiment, and a few metals that hardly superconduct, or don't, got transitions of up to 12 K, but no crystal in those tests has 4f moments."}, "notes": ["The mesh of phonons stands for a supercell 12 Å wide. The electrons' smearing of 0.4 eV, with which the phonons were calculated, can hide a weak charge-density wave. For the sums over the Fermi surface, the phonons and their coupling were interpolated onto a much denser mesh.", "In our test, V and two compounds of Ni got three to five times their measured transitions, and other crystals that are rich in V, Cr or Ni may too.", "Our own script gets the gap at 0 K, which is Δ and not 2Δ, from the isotropic transition by Mitrović's fit, the coherence length from that gap, and the penetration depth from λ and the plasma energy, as means over directions for a crystal without defects.", "The remaining notes are on the crystal's structure and ground state.", "Nd is calculated as trivalent, with its 4f electrons held in the core, so their moment and levels are left out. Its PAW file is pslibrary's, regenerated with an added f projector that was set by agreement with VASP."], "caution": "Some of these results are doubtful; see the notes after them.", "values": {"electron_phonon_coupling_lambda": 0.42, "lambda_by_the_element_that_moves": {"Nd": 0.2, "Ni": 0.09, "P": 0.13}, "three_lowest_branches_share_of_lambda_percent": 17, "most_strongly_coupled_share_of_the_zone_that_gives_half_of_lambda_percent": 42, "superconducting_temperature_without_4f_moments_K": 0.4, "superconducting_temperature_at_other_mu_star_without_4f_moments_K": {"0.10": 0.89, "0.16": 0.14}, "superconducting_temperature_anisotropic_without_4f_moments_K": 0.55, "superconducting_temperature_by_mcmillans_formula_without_4f_moments_K": 0.48, "superconducting_temperature_by_allen_and_dynes_formula_without_4f_moments_K": 0.48, "superconducting_gap_without_4f_moments_meV": 0.061, "london_penetration_depth_without_4f_moments_nm": 75, "coherence_length_without_4f_moments_nm": 760, "sommerfeld_coefficient_with_phonon_enhancement_mJ_per_K2_per_mol_of_formula_units": 6.9, "states_of_both_spins_at_fermi_level_per_eV_per_atom": 0.69, "plasma_energy_eV": 3.1, "root_mean_square_fermi_speed_1e6_m_per_s": 0.32, "coupling_weighted_logarithmic_mean_phonon_energy_meV": 17, "coupling_weighted_root_mean_square_phonon_energy_meV": 21, "lambda_times_mean_square_phonon_energy_meV2": 190, "phonon_energy_below_which_half_of_lambda_lies_meV": 16, "highest_phonon_energy_meV": 43}, "structure": {"cell": {"a": 3.947, "c": 16.257}, "sites": [["Nd", "2a", 0, 0, 0], ["Nd", "2b", 0, 0, 0.25], ["Ni", "4f", "1/3", "2/3", 0.1246], ["P", "4f", "1/3", "2/3", 0.6251]], "relaxed_in": "r²SCAN", "starting_structure": "a calculated one from the Materials Project"}, "ground_state": {"method": "r²SCAN", "program": "our DFT code", "energy_above_hull_meV_per_atom": 10, "magnetic_order_without_4f_moments": "none"}, "notes_on_the_results": {"notes": ["The density of states is averaged over much less than 0.1 eV, and a mean over that range differs from it.", "The anisotropic transition temperature is from equations that let the gap vary over the Fermi surface, and follow the density of states away from the Fermi level. At a quarter of that temperature, the middle 90% of the states at the Fermi level have gaps of 0.058 to 0.104 meV, a spread of 58% of their mean. With a transition under 1 K, that spread is unsure, and isn't among the values.", "With an eighth of the points on the mesh for the Fermi surface, λ comes out within 1%, and the transition within 0.1 K. The full mesh's density of states is within 3% of the converged one. The phonons' own mesh wasn't refined. The phonons were calculated directly at none of the wavevectors that would double the primitive cell, so an instability there could be missed.", "The Fermi level lies on a narrow peak, where the density of states is 25% above its mean over about 0.2 eV either way. The smeared phonons don't feel that peak, and scattering would wash it out, so λ may be too high. The 4f moments of Nd, which would break the pairs and could remove any transition, are left out.", "The remaining notes are on the crystal's structure and ground state.", "The crystal lies 10 meV per atom above another structure of this formula, in space group P6_3/mmc too but with its atoms arranged differently."]}, "run_times": {"this_property": ["Our DFT code, r²SCAN single point, 2 runs (12 atoms): 7 s (72 k-points) and 10 s (507 k-points) on 4 vCPUs (AMD EPYC).", "Our DFT code, r²SCAN relaxation (12 atoms, 300 k-points, 4 steps): 6 s on 16 vCPUs (AMD EPYC).", "Our DFT code, r²SCAN DFPT electron–phonon coupling with its ground state, Boltzmann resistivity and Eliashberg equations (12 atoms, 243 k-points, 9-point q-mesh, 4,608-point fine k- and q-mesh): 45 min on 60 vCPUs (Intel Xeon).", "Together these used 45 vCPU-hours."]}}